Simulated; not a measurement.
{"formula": "C10H11NO4S", "space_group": "P-1", "property": "band gap", "method": {"name": "HSE06, without phonons or spin–orbit coupling, but for the values that name the coupling", "program": "dft", "known_error": ""}, "notes": ["HSE06's band edges were sought on its k-mesh, at points where the ground state's bands lie at or near their edges, and where its own levels pointed to a narrower gap. So a place that symmetry doesn't fix is usually taken from those bands, and is only rough.", "Coordinates of k are in the reciprocal axes of the conventional cell."], "values": {"band_gap_eV": 3.09, "gap_type": "indirect", "valence_top_at": "zone-boundary point k = (0.5, 0.5, 0)", "conduction_bottom_at": "near k = (0.07, −0.19, 0.15)", "least_direct_gap_eV": 3.16, "least_direct_gap_at": "near k = (−0.33, 0.17, 0.5)", "band_gap_with_spin_orbit_eV": 3.09}, "structure": {"cell": {"a": 6.747, "b": 9.439, "c": 9.223, "alpha": 65.02, "beta": 86.2, "gamma": 88.13}, "sites": [["C", "2i", 0.0574, 0.4146, 0.2176], ["C", "2i", 0.0463, 0.8458, 0.3706], ["C", "2i", 0.0901, 0.2792, 0.9015], ["C", "2i", 0.109, 0.6899, 0.1354], ["C", "2i", 0.1396, 0.552, 0.8193], ["C", "2i", 0.182, 0.5371, 0.1934], ["C", "2i", 0.2156, 0.4006, 0.88], ["C", "2i", 0.2599, 0.8455, 0.3085], ["C", "2i", 0.3686, 0.696, 0.4076], ["C", "2i", 0.3707, 0.9919, 0.2858], ["H", "2i", -0.0352, 0.9423, 0.2833], ["H", "2i", -0.0278, 0.7363, 0.3967], ["H", "2i", 0.0448, 0.8623, 0.4811], ["H", "2i", 0.1121, 0.2957, 0.2625], ["H", "2i", 0.1457, 0.1602, 0.9462], ["H", "2i", 0.3369, 0.5136, 0.218], ["H", "2i", 0.2909, 0.0955, 0.2071], ["H", "2i", 0.3692, 0.3781, 0.9103], ["H", "2i", 0.3775, 0.4013, 0.5526], ["H", "2i", 0.3777, 0.9962, 0.402], ["H", "2i", 0.4783, 0.0045, 0.7648], ["O", "2i", 0.2033, 0.8147, 0.7323], ["O", "2i", 0.279, 0.5731, 0.4861], ["O", "2i", 0.443, 0.6511, 0.8322], ["O", "2i", 0.4367, 0.293, 0.6024], ["N", "2i", 0.2709, 0.6813, 0.793], ["S", "2i", 0.272, 0.8447, 0.1048]], "relaxed_in": "r²SCAN+rVV10", "starting_structure": "a measured one from the Crystallography Open Database"}, "ground_state": {"method": "r²SCAN+rVV10", "program": "dft", "energy_above_hull_meV_per_atom": 304, "band_gap_eV": 2.08, "magnetic_order": "none"}, "notes_on_the_results": {"notes": ["Spin–orbit coupling doesn't change the gap in r²SCAN on this structure, and so is taken not to change HSE06's.", "The remaining notes are on the crystal's structure and ground state.", "Its volume ends 8% smaller than in the measured structure from which it began. The calculation leaves out thermal and zero-point expansion."]}, "run_times": {"this_property": ["HSE06 single point with band energies (54 atoms, 24 k-points, bands at 7 k-points): 52 s on 32 vCPUs (Intel Xeon).", "r²SCAN single point, 2 runs (54 atoms): 10 s (24 k-points) and 49 s (80 k-points) on 16 vCPUs (Intel Xeon).", "r²SCAN single point with band energies, 2 runs (54 atoms, 24 k-points): 11 s (bands at 60 k-points) and 16 s (bands at 77 k-points) on 16 vCPUs.", "r²SCAN+SOC single point with band energies (54 atoms, 24 k-points, with a search for the band edges over many further k-points): 25 s on 16 vCPUs (Intel Xeon).", "Together these used 57 vCPU-minutes.", "Of these, the runs added for a study of the band edges with spin–orbit coupling (methods run: r²SCAN, r²SCAN+SOC) used 30 vCPU-minutes.", "A calculation may also rest on runs that weren't added for it."]}}